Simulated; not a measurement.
{"formula": "Cs2KUTe4", "space_group": "P2/m", "property": "magnetic ground state among collinear orders", "method": {"name": "r²SCAN+rVV10", "program": "dft", "known_error": "On compounds of Ce, Yb and the actinides in our tests, it told rightly whether a magnet has a net moment or is an antiferromagnet in 29 of 41, and gave moments to 30 of 43 that have no magnetic order. Its competing phases and elements may have used any of our builds. Put on one zero, their energies agreed within 0.13 meV per atom in nine of ten, but about one magnetic run in fifty ended in another state."}, "notes": ["The moments are spins alone, and a site's is that within a sphere whose radius is about 0.4 of its atom's shortest bond.", "A label such as Te1 counts that element's sites, in the structure's order.", "The values with spin–orbit coupling rest on a further run, with no atom moved and the spins started along c. All the others leave it out. A small change in an actinide's spin doesn't show that the coupling matters little.", "A partly filled 5f shell has several states in r²SCAN, and a calculation can end in one that is up to 0.1 eV per atom above the lowest, with another gap and another ranking of the magnetic orders.", "The moments on uranium are the spins alone, without the orbital moment, which opposes the spin and is usually as large or larger. The real moments on uranium, and their order, may be quite different, or they may vanish."], "caution": "Some of these results are doubtful; see the notes after them.", "values": {"magnetic_order": "antiferromagnetic", "kind_of_order_is_decided_in_this_method": true, "net_moment_μB_per_formula_unit": 0.0, "site_moments_μB": {"U": [1.73, -1.73], "Te1": [0.11, -0.11]}, "with_spin_orbit": {"sizes_of_spin_moments_μB": {"U": 1.55}}, "without_it_on_the_same_k_points": {"sizes_of_spin_moments_μB": {"U": 1.73}}, "list_of_orders": [{"order": "the ground state's order (spins opposed in all of the U–U pairs at 4.69 Å, none at 8.44 Å and none at 9.08 Å)", "energy_meV_per_magnetic_atom": -16.1}, {"order": "spins opposed in all of the U–U pairs at 4.69 Å, none at 8.44 Å and all at 9.08 Å", "energy_meV_per_magnetic_atom": -15.7}, {"order": "spins opposed in all of the U–U pairs at 4.69 Å, all at 8.44 Å and none at 9.08 Å", "energy_meV_per_magnetic_atom": -14.9}, {"order": "spins opposed in all of the U–U pairs at 4.69 Å, all at 8.44 Å and all at 9.08 Å", "energy_meV_per_magnetic_atom": -13.5}, {"order": "parallel spins", "energy_meV_per_magnetic_atom": 0}]}, "structure": {"cell": {"a": 8.446, "b": 4.671, "c": 9.088, "beta": 106.57}, "sites": [["Cs", "1a", 0, 0, 0], ["Cs", "1e", 0.5, 0.5, 0], ["K", "1f", 0, 0.5, 0.5], ["U", "1g", 0.5, 0, 0.5], ["Te", "2m", 0.2789, 0, 0.6959], ["Te", "2n", 0.3013, 0.5, 0.3129]], "relaxed_in": "r²SCAN+rVV10", "starting_structure": "a calculated one from the Alexandria database"}, "ground_state": {"method": "r²SCAN+rVV10", "program": "dft", "energy_above_hull_meV_per_atom": 68}, "notes_on_the_results": {"notes": ["By their coarse meshes of k-points, the list's energies can be several meV off.", "Spins are opposed in all of the U–U pairs at 4.67 Å. The spins form alternating (010) layers, 4.7 Å apart.", "This is the lowest state found from nine collinear starts. The list's distances and energies, per U, are from rougher runs with fewer k-points, on the structure relaxed from parallel spins. With the two compared states relaxed and with the full k-points, this state lies 16.5 meV per U below parallel spins. The list leaves out further states, from −3.0 up. In the list, the state at 0 is a metal.", "In r²SCAN+rVV10, a gap as narrow as this crystal's is often half the real one, or less."]}}